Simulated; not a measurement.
{"formula": "La2ScGaO6", "space_group": "P2_1/c", "property": "dielectric response", "method": {"name": "r²SCAN perturbation theory, at 0 K", "program": "dft", "known_error": "In our tests against measurements, in r²SCAN, electronic permittivities under 5, in transition metals' compounds, were typically 10% off (4 crystals), and static ones from 20 to 40 were 16% off (20, mostly measured at room temperature)."}, "notes": ["The indices and the reflectance, at normal incidence, hold well below the gap and above the vibrations, and the polarisability is by Clausius and Mossotti's relation. A single permittivity is a mean over directions, and the single index and the reflectance follow from the mean electronic permittivity. The principal indices are listed lowest first, and the birefringence is their spread.", "Tensors have x along a and y in the plane of a and b, and a Born tensor is that of the atom at its site's listed position, with a row for each direction of the field. An element's sites are numbered in the structure's order.", "The listed frequencies are harmonic, at Γ and transverse, with each degenerate set given once. Stability away from Γ wasn't calculated.", "The remaining notes are on the crystal's structure and ground state.", "The gap in r²SCAN is typically 20 to 30% too narrow, by our tests."], "values": {"static_permittivity": 27.8, "electronic_permittivity": 4.63, "ionic_permittivity": 23.2, "refractive_index": 2.15, "principal_refractive_indices": [2.135, 2.146, 2.171], "birefringence": 0.036, "reflectance_below_the_gap": 0.133, "electronic_polarisability_Å3_per_formula_unit": 16.4, "static_permittivity_tensor": [[27.4, 0, 0.4], [0, 29.1, 0], [0.4, 0, 27.0]], "electronic_permittivity_tensor": [[4.71, 0, 0.01], [0, 4.61, 0], [0.01, 0, 4.56]], "born_charges_e": [{"site": "La", "mean": 4.22, "tensor": [[4.45, -0.28, 0.05], [-0.11, 4.18, 0.01], [-0.05, -0.04, 4.04]]}, {"site": "Sc", "mean": 3.88, "tensor": [[3.93, -0.03, -0.01], [-0.16, 3.8, 0.16], [0.23, 0.03, 3.89]]}, {"site": "Ga", "mean": 3.5, "tensor": [[3.5, -0.06, -0.01], [-0.09, 3.49, -0.1], [-0.09, -0.03, 3.52]]}, {"site": "O1", "mean": -2.65, "tensor": [[-2.71, -0.25, 0.08], [-0.22, -2.27, -0.03], [0.09, -0.06, -2.97]]}, {"site": "O2", "mean": -2.64, "tensor": [[-2.68, 0.26, -0.08], [0.25, -2.84, 0.18], [-0.06, 0.2, -2.39]]}, {"site": "O3", "mean": -2.63, "tensor": [[-2.78, -0.24, -0.04], [-0.27, -2.71, 0.03], [-0.05, 0.11, -2.39]]}], "infrared_active_frequencies_cm-1": [88, 109, 114, 154, 156, 164, 165, 169, 197, 247, 252, 257, 266, 270, 271, 295, 305, 309, 322, 326, 337, 340, 345, 361, 402, 425, 476, 524, 531, 535, 540, 545, 557], "permittivity_that_each_adds": [0.01, 0.15, 0.52, 3.69, 4.11, 3.49, 0.01, 0.34, 0.05, 0.03, 0.14, 0.04, 2.07, 2.16, 1.94, 0.49, 0.64, 0.01, 0.3, 0.04, 0.41, 0.78, 1.1, 0.09, 0.06, 0.01, 0.03, 0.0, 0.19, 0.17, 0.0, 0.0, 0.12], "other_optical_frequencies_cm-1": [88, 107, 128, 134, 140, 149, 167, 179, 184, 269, 303, 322, 324, 337, 409, 417, 422, 451, 453, 460, 497, 617, 668, 690], "highest_polar_longitudinal_frequency_cm-1": 655}, "structure": {"cell": {"a": 5.601, "b": 5.644, "c": 9.705, "beta": 125.02}, "sites": [["La", "4e", 0.2592, 0.0345, 0.7507], ["Sc", "2a", 0, 0, 0], ["Ga", "2d", 0.5, 0, 0.5], ["O", "4e", 0.1731, 0.0193, 0.2559], ["O", "4e", 0.2643, 0.7078, 0.0441], ["O", "4e", 0.3374, 0.2181, 0.0444]], "relaxed_in": "r²SCAN", "starting_structure": "a calculated one from the Alexandria database"}, "ground_state": {"method": "r²SCAN", "program": "dft", "energy_above_hull_meV_per_atom": 9, "magnetic_order": "none"}, "notes_on_the_results": {"notes": ["Of the 23.2 that the ions add to the mean permittivity, 4.11 comes from the vibration at 156 cm⁻¹ (kinetic energy 43% La, 32% O and 18% Ga), 3.69 from that at 154 cm⁻¹ (45% O, 31% La and 18% Ga) and 3.49 from that at 164 cm⁻¹ (39% La, 33% O and 21% Ga). The lowest vibration that adds 0.1 or more is at 109 cm⁻¹ (87% La), and adds 0.15. The polar vibrations' mean frequency, weighted by what each adds and taken over inverse squares, is 190 cm⁻¹.", "The lowest optical vibration's kinetic energy is 92% La, and the highest one's 100% O.", "The structure's symmetry forbids piezoelectricity."]}, "run_times": {"this_property": ["r²SCAN DFPT Γ-point phonons, permittivity and Born charges with their ground state (20 atoms, 36 k-points, further k-points of its own for the field's response): 27 s on 16 vCPUs (AMD EPYC)."]}}